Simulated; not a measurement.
{"material": "amorphous SiO₂/largely crystalline HfO₂ with an oxide layer of 50% W and 50% Zr", "family": "dipole layers between amorphous silica and largely crystalline hafnia", "design": {"dopant": "W", "codopant": "Zr", "share": 50}, "added_cations_1e14_per_cm2": {"W": 3.63, "Zr": 3.63}, "method": "Learned potentials made this structure. NEP89 quenched the two films, and PET-MAD relaxed them, and then, with every mass set to 25 u, melted the middle of the stack at 5000 K, held it at 3200 K for 4.5 ps, cooled it to 1400 K in 9 ps and then to 100 K, and relaxed it. r²SCAN at 500 eV (PAW, Γ point, dipole correction) then relaxed it for up to 12 steps, towards 0.12 eV/Å. Atoms tagged 0 stayed where the potentials put them, and those tagged 2 moved as one body. The undoped stacks' and crystalline oxides' values were calculated beforehand in the DFT code, with the same PAW files. A threshold shift is the vacuum step of a blank, which is the same stack with a layer of HfO₂, less this stack's.", "check_against_measurements": "This method missed its check: for six elements, differences between mean shifts were 0.32 V off, where 0.25 was allowed and predicting no change gives 0.44. That supports a large change's direction, and not its size. The other quantities are unchecked. No measured shift was compared for W. No measured shift was compared for Zr.", "limits": "There is no silicon channel, gate metal or fixed charge, and the layer was put at the interface by hand. The potentials have no explicit long-range electrostatics. PET-MAD's energies favour large dipoles more than r²SCAN's do, so it probably exaggerates differences between layers. The slab's free faces can set its gap. The melt's height is fixed by an assumed volume for each oxide, which the added thickness mostly repeats.", "note": "This is one small glass. Its step scatters from glass to glass by 0.6 to 1.2 V, depending on the layer, so only the mean of many is a prediction. A state's shares are as the DFT code divides it among the atoms, and another division would give other shares.", "zero_of_the_shifts": "The blank only adds HfO₂ to HfO₂, which should shift nothing, yet its vacuum step lies 0.26 ± 0.05 V from that of the stack with no layer, for an unknown cause. So the zero of these shifts is unsure by about that much, and those from the blank were mostly more negative than the measured ones. This layer's mean shift is negative from the blank and positive from the stack with no layer, so the calculation doesn't show which way it moves a threshold.", "threshold_shift_of_all_cells_V": {"mean": -0.053, "standard_error": 0.065, "cells": 128, "mean_from_the_stack_with_no_layer": 0.211}, "r2SCAN": {"vacuum_step_hafnia_less_silica_eV": -2.878, "slab_gap_eV": 1.992, "highest_filled_state_shares": {"Si": 0.05, "O": 0.95, "Hf": 0.0, "W": 0.0, "Zr": 0.0}, "lowest_empty_state_shares": {"Si": 0.0, "O": 0.39, "Hf": 0.02, "W": 0.57, "Zr": 0.02}, "threshold_shift_V": 1.46, "largest_force_left_eV_per_angstrom": 0.753, "dopants": {"W": {"effective_coordination_number": 4.47, "oxygen_bond_angstrom": 1.839, "share_of_its_oxygens_on_Si": 0.28, "share_of_its_oxygens_on_Hf": 0.44}, "Zr": {"effective_coordination_number": 5.47, "oxygen_bond_angstrom": 2.091, "share_of_its_oxygens_on_Si": 0.2, "share_of_its_oxygens_on_Hf": 0.65}}, "Si_O_Si_bridges": 44, "oxygens_on_one_Si": 9, "O_O_bonds": 0}, "structure_from_the_learned_potentials": {"cell_angstrom": [10.5, 10.5, 30.0], "elements": "Si O O Si Si Si Si O O Si Si O Si O O O O O O Si O O Si O O O O Si O Si O Si O O O O O O Si O O O Si O Si O Si Si O Si O Si Si O O Si O O O O O O O Si O Si O O O O O O O O O Hf Hf Hf O O O Hf O Hf O Hf O Hf Hf Hf O O O Hf O O Hf Hf O O Hf Hf O O O Hf O O Hf O O Hf O O O O O Hf Hf O O Hf O O Hf O O Hf Hf O O O O O O O O O O O Hf O O O O O W O O O Zr O Zr O O O O O W Zr W O O O O W O O O O Zr O", "tags": "0001100000110101011101100110010111110111010011111000110111100100101010101212122222122221221121121121212111221112112121221122122221112112112111221111111111111111111111111111", "positions_angstrom": [[0.76, 0.581, 5.972], [4.452, 4.374, 8.138], [8.65, 3.185, 6.861], [3.28, 2.073, 11.032], [9.648, 4.731, 10.622], [4.683, 7.5, 6.672], [5.706, 1.906, 6.065], [0.191, 9.733, 6.679], [2.17, 0.05, 5.32], [8.631, 1.666, 6.272], [5.187, 7.077, 11.782], [4.416, 6.722, 10.431], [9.533, 9.768, 7.822], [1.618, 7.242, 12.813], [4.379, 6.017, 6.059], [10.342, 3.513, 11.426], [1.183, 1.844, 6.898], [9.862, 0.867, 11.639], [8.136, 4.804, 11.179], [3.952, 1.204, 14.058], [5.341, 3.475, 5.8], [5.74, 9.948, 9.216], [7.203, 4.715, 12.49], [3.704, 10.429, 7.575], [3.813, 7.754, 8.028], [7.778, 0.862, 15.954], [10.44, 6.117, 10.951], [9.352, 4.511, 7.465], [2.787, 3.875, 6.162], [2.861, 6.773, 13.698], [4.206, 8.718, 5.681], [9.398, 5.828, 14.277], [10.212, 10.035, 9.271], [10.269, 4.699, 17.386], [8.582, 3.235, 15.788], [6.012, 8.441, 11.496], [7.197, 1.58, 5.522], [4.293, 5.237, 17.4], [3.214, 4.354, 9.241], [6.057, 5.806, 12.275], [8.646, 0.603, 7.515], [3.562, 3.663, 10.705], [1.56, 3.396, 7.109], [2.054, 3.38, 8.654], [3.171, 7.267, 9.472], [1.708, 1.728, 10.965], [0.202, 7.316, 12.029], [0.419, 2.076, 11.841], [2.209, 8.281, 10.174], [7.62, 7.162, 7.82], [9.89, 1.242, 5.279], [4.726, 0.668, 8.605], [6.682, 8.917, 10.083], [3.283, 0.045, 14.977], [8.622, 8.436, 7.817], [9.593, 9.985, 10.763], [7.059, 7.442, 9.362], [4.044, 1.302, 9.872], [3.721, 1.5, 12.484], [9.582, 4.357, 9.061], [0.354, 4.46, 6.83], [10.271, 8.779, 11.576], [4.675, 0.869, 5.345], [4.265, 4.461, 6.514], [8.004, 9.748, 10.555], [3.661, 10.243, 5.95], [2.488, 5.782, 9.231], [8.454, 5.859, 7.236], [4.204, 7.329, 13.056], [5.608, 1.663, 7.682], [6.707, 3.239, 12.896], [6.298, 7.531, 6.933], [5.559, 3.524, 15.833], [6.412, 1.633, 24.719], [7.35, 8.574, 20.722], [4.974, 1.632, 23.193], [5.801, 1.511, 19.247], [10.23, 5.127, 23.189], [6.086, 10.38, 22.906], [8.857, 5.126, 24.657], [3.56, 6.887, 22.713], [10.224, 1.631, 23.19], [9.561, 9.825, 18.703], [4.972, 8.633, 23.198], [3.558, 10.385, 22.71], [7.56, 10.38, 24.291], [8.819, 3.371, 22.705], [3.288, 6.848, 20.676], [7.562, 6.879, 24.291], [7.563, 3.376, 24.289], [2.03, 6.691, 18.831], [9.697, 1.723, 17.641], [3.601, 8.637, 24.671], [3.894, 3.236, 16.928], [7.284, 1.537, 20.819], [8.812, 6.881, 22.706], [3.046, 10.453, 20.722], [8.581, 6.907, 20.576], [1.16, 8.632, 24.718], [9.954, 5.282, 21.085], [2.31, 6.881, 24.295], [8.434, 3.17, 20.676], [6.095, 3.38, 22.898], [9.846, 1.501, 20.909], [4.911, 1.437, 17.303], [3.337, 3.469, 20.606], [0.846, 3.379, 22.898], [6.418, 5.128, 24.718], [8.54, 10.302, 20.525], [7.606, 5.09, 17.54], [4.756, 3.371, 19.015], [2.311, 3.379, 24.292], [2.136, 5.177, 20.931], [2.135, 8.512, 20.713], [0.839, 6.881, 22.905], [4.659, 8.654, 21.075], [0.837, 10.382, 22.904], [0.662, 5.191, 19.415], [2.307, 10.382, 24.295], [8.853, 8.631, 24.661], [2.019, 3.648, 18.951], [0.934, 1.868, 19.03], [3.602, 1.632, 24.667], [3.568, 3.378, 22.709], [5.751, 8.757, 19.331], [6.087, 6.882, 22.907], [1.166, 5.129, 24.718], [10.224, 8.632, 23.191], [4.978, 5.129, 23.194], [9.921, 6.904, 19.036], [4.339, 10.38, 19.191], [9.921, 8.651, 21.007], [8.809, 10.382, 22.704], [4.744, 5.116, 20.964], [4.645, 1.664, 21.004], [6.413, 8.63, 24.721], [10.312, 10.168, 15.905], [1.41, 10.467, 19.465], [1.16, 1.635, 24.719], [7.006, 10.376, 18.914], [0.796, 8.555, 19.148], [2.134, 1.843, 20.774], [3.606, 5.13, 24.663], [8.852, 1.626, 24.664], [6.319, 6.868, 15.834], [9.148, 6.434, 15.77], [8.88, 3.597, 17.484], [2.108, 8.85, 17.52], [8.064, 5.061, 13.852], [2.319, 1.556, 17.508], [6.776, 2.501, 14.769], [8.134, 8.74, 16.745], [3.435, 7.141, 17.198], [9.654, 7.015, 13.262], [7.442, 5.101, 20.39], [0.974, 2.401, 13.413], [4.66, 6.934, 19.18], [4.741, 8.688, 17.317], [7.699, 6.966, 16.804], [5.836, 5.206, 19.046], [8.995, 10.483, 16.92], [1.991, 4.066, 16.134], [2.764, 5.052, 13.55], [7.444, 2.932, 18.708], [2.831, 7.009, 15.289], [1.768, 3.809, 14.401], [5.529, 1.078, 14.287], [9.922, 3.449, 19.343], [3.299, 2.584, 14.776], [0.199, 4.812, 14.328], [3.447, 10.41, 16.984], [7.078, 7.168, 18.639]]}, "structure_after_r2SCAN": {"cell_angstrom": [10.5, 10.5, 30.0], "elements": "Si O O Si Si Si Si O O Si Si O Si O O O O O O Si O O Si O O O O Si O Si O Si O O O O O O Si O O O Si O Si O Si Si O Si O Si Si O O Si O O O O O O O Si O Si O O O O O O O O O Hf Hf Hf O O O Hf O Hf O Hf O Hf Hf Hf O O O Hf O O Hf Hf O O Hf Hf O O O Hf O O Hf O O Hf O O O O O Hf Hf O O Hf O O Hf O O Hf Hf O O O O O O O O O O O Hf O O O O O W O O O Zr O Zr O O O O O W Zr W O O O O W O O O O Zr O", "tags": "0001100000110101011101100110010111110111010011111000110111100100101010101212122222122221221121121121212111221112112121221122122221112112112111221111111111111111111111111111", "positions_angstrom": [[0.76, 0.581, 5.972], [4.452, 4.374, 8.138], [8.65, 3.185, 6.861], [3.186, 2.126, 10.93], [9.704, 4.942, 10.534], [4.683, 7.5, 6.672], [5.706, 1.906, 6.065], [0.191, 9.733, 6.679], [2.17, 0.05, 5.32], [8.631, 1.666, 6.272], [5.203, 7.219, 11.775], [4.269, 7.019, 10.502], [9.533, 9.768, 7.822], [1.843, 7.4, 12.567], [4.379, 6.017, 6.059], [10.367, 3.776, 11.458], [1.183, 1.844, 6.898], [9.748, 1.11, 11.518], [8.189, 5.104, 11.05], [3.868, 1.334, 13.916], [5.341, 3.475, 5.8], [5.744, 9.991, 9.244], [7.268, 4.949, 12.345], [3.704, 10.429, 7.575], [3.813, 7.754, 8.028], [7.744, 1.042, 15.674], [10.541, 6.313, 10.582], [9.352, 4.511, 7.465], [2.787, 3.875, 6.162], [2.93, 6.89, 13.571], [4.206, 8.718, 5.681], [9.493, 6.193, 13.946], [10.25, 10.146, 9.216], [10.22, 4.88, 17.119], [8.538, 3.445, 15.517], [6.095, 8.532, 11.509], [7.197, 1.58, 5.522], [4.28, 5.475, 17.167], [3.217, 4.353, 9.212], [5.987, 5.852, 12.08], [8.646, 0.603, 7.515], [3.566, 3.701, 10.678], [1.56, 3.396, 7.109], [2.054, 3.38, 8.654], [3.061, 7.294, 9.444], [1.6, 1.876, 10.862], [0.637, 7.599, 11.47], [0.345, 2.275, 11.762], [1.862, 8.078, 10.16], [7.62, 7.162, 7.82], [9.89, 1.242, 5.279], [4.726, 0.668, 8.605], [6.73, 8.967, 10.068], [3.224, 0.16, 14.82], [8.622, 8.436, 7.817], [9.633, 10.158, 10.706], [7.043, 7.478, 9.355], [3.952, 1.314, 9.808], [3.585, 1.516, 12.36], [9.582, 4.357, 9.061], [0.354, 4.46, 6.83], [10.507, 9.1, 11.523], [4.675, 0.869, 5.345], [4.265, 4.461, 6.514], [8.068, 9.779, 10.508], [3.661, 10.243, 5.95], [2.518, 5.78, 9.204], [8.454, 5.859, 7.236], [4.364, 7.434, 13.152], [5.608, 1.663, 7.682], [6.895, 3.436, 12.758], [6.298, 7.531, 6.933], [5.555, 3.747, 15.6], [6.232, 1.864, 24.465], [7.215, 8.796, 20.478], [4.794, 1.862, 22.939], [5.691, 1.74, 19.007], [10.049, 5.358, 22.935], [5.906, 10.611, 22.652], [8.676, 5.356, 24.403], [3.38, 7.118, 22.46], [10.044, 1.862, 22.936], [9.456, 10.058, 18.486], [4.791, 8.864, 22.945], [3.378, 10.616, 22.457], [7.379, 10.611, 24.037], [8.638, 3.602, 22.452], [3.138, 7.07, 20.432], [7.382, 7.11, 24.037], [7.382, 3.607, 24.035], [1.909, 6.896, 18.608], [9.63, 1.916, 17.378], [3.42, 8.868, 24.417], [3.91, 3.467, 16.635], [7.139, 1.784, 20.581], [8.632, 7.112, 22.452], [2.921, 10.676, 20.462], [8.436, 7.131, 20.295], [0.98, 8.863, 24.464], [9.804, 5.509, 20.826], [2.129, 7.112, 24.042], [8.31, 3.399, 20.406], [5.915, 3.61, 22.644], [9.689, 1.724, 20.687], [4.85, 1.647, 17.064], [3.208, 3.691, 20.344], [0.665, 3.61, 22.644], [6.237, 5.358, 24.465], [8.406, 10.534, 20.278], [7.6, 5.321, 17.289], [4.672, 3.597, 18.78], [2.131, 3.61, 24.038], [1.992, 5.398, 20.706], [1.99, 8.735, 20.476], [0.658, 7.112, 22.651], [4.513, 8.889, 20.823], [0.656, 10.613, 22.651], [0.542, 5.405, 19.177], [2.127, 10.613, 24.041], [8.672, 8.862, 24.407], [1.909, 3.887, 18.722], [0.848, 2.09, 18.744], [3.422, 1.863, 24.413], [3.387, 3.609, 22.456], [5.65, 8.973, 19.07], [5.907, 7.113, 22.653], [0.985, 5.36, 24.464], [10.043, 8.863, 22.937], [4.798, 5.36, 22.94], [9.788, 7.127, 18.762], [4.242, 10.605, 18.952], [9.773, 8.867, 20.762], [8.628, 10.613, 22.45], [4.594, 5.356, 20.718], [4.499, 1.887, 20.761], [6.232, 8.861, 24.467], [10.249, 10.287, 15.699], [1.283, 10.69, 19.234], [0.98, 1.866, 24.466], [6.898, 10.604, 18.688], [0.676, 8.786, 18.903], [2.004, 2.069, 20.514], [3.426, 5.361, 24.409], [8.672, 1.857, 24.41], [6.375, 7.069, 15.55], [9.2, 6.824, 15.469], [8.808, 3.807, 17.208], [2.031, 9.064, 17.336], [8.088, 5.477, 13.659], [2.233, 1.754, 17.296], [6.741, 2.637, 14.552], [8.005, 8.982, 16.598], [3.335, 7.354, 17.004], [9.972, 7.154, 12.82], [7.307, 5.308, 20.15], [0.914, 2.53, 13.346], [4.531, 7.17, 18.962], [4.661, 8.885, 17.091], [7.729, 7.17, 16.54], [5.71, 5.468, 18.805], [8.927, 10.676, 16.679], [2.001, 4.281, 15.963], [2.794, 5.176, 13.406], [7.381, 3.126, 18.432], [2.721, 7.141, 15.148], [1.698, 4.001, 14.241], [5.455, 1.258, 14.089], [9.822, 3.663, 19.095], [3.254, 2.725, 14.622], [0.182, 5.024, 14.195], [3.37, 10.614, 16.796], [6.964, 7.354, 18.397]]}, "run_times": ["melt and quench of 2 cells with the learned potential PET-MAD, 64 runs (172 atoms): 2,809 to 6,011 s each on 4 vCPUs (AMD EPYC, Intel Xeon).", "r²SCAN relaxation, 128 runs (172 atoms): 131 to 934 s each on 16 vCPUs (AMD EPYC, Intel Xeon).", "HSE06 single point, 4 runs (172 atoms): 763 to 1,164 s each on 16 vCPUs (Intel Xeon)."]}